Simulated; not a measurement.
{"formula": "KSrInTe3", "space_group": "Cmcm", "property": "electric field gradients and quadrupole couplings", "method": {"name": "r²SCAN+rVV10", "program": "dft", "known_error": "In our tests on 74 crystals, 83 quadrupole couplings of various elements lay typically 10% from the measured ones, and within 25% four times in five, though small ones can be far off."}, "notes": ["The gradients are for atoms at rest. Vzz is the tensor's principal value of largest size. A coupling is the size of eQVzz/h, for the isotope's tabulated quadrupole moment Q (Stone, IAEA, INDC(NDS)-0833, 2021). A site's number counts its element's sites in the structure's order.", "Spin–orbit coupling is left out, which can move the gradients at and beside In and Te. In our tests it moved some heavy elements' by next to nothing, and Bi's in Bi₂Se₃ by over half.", "The remaining notes are on the crystal's structure and ground state.", "Without spin–orbit coupling, a narrow gap in r²SCAN+rVV10 of a compound of Sb, Te, Hg or Tl can be too wide as well as too narrow.", "With spin–orbit coupling a gap in r²SCAN+rVV10 is usually too narrow, so it needn't be nearer the real one than the gap without."], "caution": "Some of these results are doubtful; see the notes after them.", "structure": {"cell": {"a": 4.593, "b": 15.474, "c": 12.68}, "sites": [["K", "4c", 0, 0.2501, 0.25], ["Sr", "4a", 0, 0, 0], ["In", "4c", 0, 0.5439, 0.25], ["Te", "4c", 0, 0.9277, 0.25], ["Te", "8f", 0, 0.3564, 0.5706]], "relaxed_in": "r²SCAN+rVV10", "starting_structure": "a calculated one from the Open Quantum Materials Database"}, "values": {"sites": {"K": {"Vzz_1e21_V_per_m2": 0.79, "asymmetry": 0.44, "isotope": "39K", "quadrupole_coupling_size_MHz": 1.15, "highest_NQR_line_MHz": 0.594}, "Sr": {"Vzz_1e21_V_per_m2": 3.31, "asymmetry": 0.32, "isotope": "87Sr", "quadrupole_coupling_size_MHz": 24.4, "highest_NQR_line_MHz": 4.04}, "In": {"Vzz_1e21_V_per_m2": -11.2, "asymmetry": 0.51, "Vzz_axis": "along c", "isotope": "115In", "quadrupole_coupling_size_MHz": 209, "highest_NQR_line_MHz": 34.1}, "Te1": {"Vzz_1e21_V_per_m2": -30.5, "asymmetry": 0.85}, "Te2": {"Vzz_1e21_V_per_m2": 45.6, "asymmetry": 0.09}}}, "ground_state": {"method": "r²SCAN+rVV10", "program": "dft", "energy_above_hull_meV_per_atom": 53, "magnetic_order": "none"}, "notes_on_the_results": {"notes": ["By Löwdin's projections, In's p orbital along the axis of Vzz holds 0.66 electrons, and the two across it 0.59 each on average. These counts move charge from anions to cations, so they compare only between sites with like neighbours, and to about 0.03 electron. In our tests an imbalance of under 0.2 electron followed the gradient poorly.", "Where the asymmetry is near 1, Vzz's sign and axis say little."]}, "run_times": {"this_property": ["r²SCAN+rVV10 single point with electric field gradients (12 atoms, 96 k-points): 38 s on 4 vCPUs (Intel Xeon).", "r²SCAN+rVV10 single point (12 atoms, 96 k-points): 57 s on 4 vCPUs (Intel Xeon).", "Together these used 6.3 vCPU-minutes."]}}